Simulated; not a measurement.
{"material": "amorphous Si₅₃H₄₇ at 1.778 g/cm³", "family": "covalent amorphous films", "design": {"base": "Si", "second": "H", "second_percent": 47, "third": null, "third_percent": 0, "fourth": null, "fourth_percent": 0, "packing": 87}, "nominal_atomic_percent": {"H": 47.0, "Si": 53.0}, "method": "One cell of this glass, which learned potentials quenched from the melt and DFT then relaxed. One cell's values scatter about the glass's. Springs hindered gas molecules from forming while it was hot, and where there is Si they also hinder any O from bonding to C or H. The density is an input. So fast a quench leaves far more dangling bonds than a real film has, and the composition may really crystallise or unmix. VASP then calculated the cells in r²SCAN+rVV10 at one k-point, without spin. A cell counts as relaxed if no force is over 0.15 eV/Å. A learned potential proposes how the ions follow a strain or a field, and directions in which it slides are pinned. That can leave one cell's modulus a fifth too high. The moduli are Voigt's averages, an upper bound. Neighbours are counted within 0.4 Å of the sum of their covalent radii but not across four-membered rings, and their means are over the atoms other than hydrogen. The mean bond length averages each kind of bond's median, and leaves out bonds to hydrogen. The formation energy is from the elements' crystals and molecules, whose runs had their own cutoff and k-meshes, with no correction. The electrons' responses are plain r²SCAN's. The spectrum is of independent electrons on a finer mesh, with the empty bands raised by HSE06's shift. The index is at 633 nm, from ε∞ in a finite field, with that spectrum's dispersion. A defect's absorption can pull a cell's index below √ε∞.", "check_against_measurements": {"summary": "Against measurements on deposited films, at their measured densities, this method's mean error, and its root-mean-square error in a change, were: Young's modulus 15% high and 31% (9 cases, and 4 with no value); index 31% high and 76% (10 cases, and 7 with no value); dielectric constant κ 4% low and 23% (13 cases, and 1 with no value). Over amorphous materials of all sorts, they were 1% high and 2% for 50 bond lengths, and 1% high and 13% for 53 coordination numbers. The index did no better than predicting no change. No formation energy or thermal conductivity was compared.", "properties": {"Young's modulus": {"bar": "missed, with an error in a change of 31%, against a bar of 22% and 143% for predicting no change", "least_change_taken_as_resolved": "37%"}, "dielectric constant κ": {"bar": "missed, with an error in a change of 23%, against a bar of 15% and 40% for predicting no change", "least_change_taken_as_resolved": "27%"}, "mean bond length": {"bar": "missed, with an error in a change of 2.7% among films, against a bar of 2% and 22% for predicting no change", "least_change_taken_as_resolved": "4%"}, "mean coordination number": {"bar": "missed, with an error in a change of 13% (15% among films), against a bar of 10% and 69% for predicting no change", "least_change_taken_as_resolved": "17%"}}, "failed": {"refractive index": "an error in a change of 76%, against a bar of 3.5% and 18% for predicting no change"}}, "atoms_in_the_cell": {"H": 70, "Si": 79}, "density_g_per_cm3": 1.778, "youngs_modulus_gpa": 49.136, "mean_coordination": 3.987, "mean_bond_length_angstrom": 2.342, "formation_energy_ev_per_atom": 0.154, "pressure_gpa": 1.099, "bulk_modulus_gpa": 31.136, "shear_modulus_gpa": 19.861, "failures": [], "structure_from_the_learned_potential": {"cubic_cell_side_angstrom": 12.883, "positions_angstrom": {"H": [[5.23, 4.087, 9.234], [2.524, 4.467, 11.096], [0.57, 10.935, 7.059], [2.238, 12.502, 12.12], [1.124, 3.463, 10.87], [10.507, 11.509, 2.546], [0.003, 9.957, 11.206], [7.779, 12.008, 0.514], [8.57, 1.777, 1.76], [6.874, 5.128, 10.533], [4.757, 9.812, 6.803], [3.525, 12.092, 2.89], [2.266, 6.422, 10.613], [0.241, 12.733, 10.911], [0.715, 5.48, 0.381], [3.795, 11.187, 0.409], [8.298, 7.23, 6.281], [5.105, 7.921, 2.313], [5.975, 8.17, 8.309], [8.953, 9.198, 6.785], [8.531, 4.699, 11.99], [7.896, 8.096, 3.901], [7.09, 11.795, 3.53], [10.354, 6.644, 7.404], [9.524, 5.926, 3.369], [10.101, 2.502, 12.146], [3.408, 12.271, 5.91], [11.808, 8.185, 2.471], [7.391, 5.135, 4.768], [6.484, 2.623, 7.674], [6.85, 1.084, 3.564], [8.298, 10.371, 4.996], [12.512, 8.925, 8.745], [12.075, 4.709, 6.429], [4.553, 5.604, 11.659], [11.825, 2.692, 6.885], [5.309, 11.256, 4.936], [11.686, 0.777, 12.625], [9.523, 0.272, 12.585], [10.491, 5.242, 9.504], [5.073, 6.497, 4.993], [4.693, 7.525, 12.3], [7.79, 12.088, 9.294], [8.56, 11.561, 11.199], [9.447, 4.45, 1.289], [11.08, 9.423, 4.188], [5.474, 10.085, 2.837], [12.663, 11.413, 0.84], [6.695, 3.68, 0.764], [7.349, 7.815, 12.649], [1.853, 3.541, 5.492], [0.069, 10.376, 4.23], [4.555, 3.258, 11.407], [8.139, 9.873, 2.295], [11.556, 4.262, 2.158], [7.695, 6.872, 9.067], [9.995, 8.388, 2.783], [11.949, 3.703, 9.724], [1.33, 3.15, 8.105], [7.07, 2.567, 11.792], [9.811, 3.258, 9.761], [3.275, 8.959, 0.89], [1.072, 5.16, 7.471], [4.696, 6.1, 0.914], [3.892, 6.475, 6.49], [5.932, 11.024, 1.53], [5.89, 8.917, 4.884], [11.351, 11.637, 11.694], [3.07, 4.632, 8.79], [10.446, 8.221, 6.044]], "Si": [[8.542, 8.487, 2.617], [7.526, 12.861, 6.589], [10.03, 5.193, 4.564], [10.681, 6.64, 9.968], [4.687, 8.448, 11.141], [3.21, 1.481, 9.884], [2.785, 3.234, 8.409], [11.519, 2.25, 12.523], [9.293, 1.087, 7.706], [3.305, 9.481, 6.924], [11.598, 2.794, 1.902], [9.68, 1.76, 2.754], [2.73, 10.178, 0.212], [1.106, 6.64, 7.446], [1.3, 7.505, 10.937], [11.421, 10.269, 11.117], [3.846, 2.336, 6.521], [5.583, 6.537, 2.013], [10.197, 9.109, 12.739], [2.454, 0.489, 6.242], [5.273, 11.306, 9.487], [2.604, 9.437, 10.89], [2.983, 10.763, 8.935], [7.305, 3.854, 5.558], [9.229, 6.119, 6.591], [5.409, 0.744, 9.634], [5.765, 1.345, 7.404], [11.635, 12.768, 5.365], [11.981, 10.874, 6.81], [12.729, 2.79, 10.587], [5.148, 3.382, 4.912], [3.939, 0.54, 2.355], [12.696, 7.505, 9.157], [6.188, 10.205, 11.376], [5.086, 7.294, 9.13], [7.67, 6.972, 1.098], [0.81, 10.517, 1.433], [3.421, 3.982, 1.272], [3.743, 4.398, 11.904], [12.81, 0.624, 9.678], [1.184, 3.996, 4.232], [10.779, 1.883, 6.199], [11.594, 8.974, 5.495], [5.064, 9.968, 4.245], [5.593, 1.826, 3.311], [12.258, 5.232, 5.045], [8.131, 11.788, 4.573], [2.315, 1.93, 1.397], [10.514, 0.053, 9.367], [8.592, 2.838, 9.018], [7.342, 1.674, 10.64], [0.646, 2.091, 2.987], [9.164, 5.437, 0.226], [8.848, 9.633, 8.193], [7.835, 4.6, 7.69], [0.345, 7.304, 5.329], [6.181, 5.236, 9.223], [1.275, 11.044, 3.654], [2.88, 0.965, 12.164], [8.7, 7.816, 9.609], [2.824, 9.528, 4.554], [0.275, 8.284, 1.86], [9.029, 0.093, 11.205], [2.67, 5.421, 3.093], [1.805, 7.62, 3.532], [0.855, 0.299, 4.505], [8.181, 8.938, 11.576], [0.202, 6.84, 0.027], [4.999, 0.741, 0.272], [9.344, 2.988, 4.698], [6.345, 11.702, 0.29], [3.32, 7.274, 7.61], [1.936, 12.872, 8.546], [10.123, 12.498, 3.598], [7.197, 11.238, 8.215], [4.798, 5.469, 3.96], [5.541, 2.871, 1.258], [10.801, 10.723, 8.845], [10.833, 6.869, 12.28]]}}, "structure_relaxed_by_dft": {"cubic_cell_side_angstrom": 12.883, "positions_angstrom": {"H": [[5.247, 4.107, 9.244], [2.576, 4.534, 11.054], [0.618, 10.952, 7.03], [2.225, 12.457, 12.062], [1.174, 3.406, 10.97], [10.524, 11.501, 2.535], [12.854, 9.863, 11.264], [7.769, 12.047, 0.548], [8.544, 1.768, 1.755], [6.923, 5.183, 10.523], [4.762, 9.886, 6.795], [3.498, 12.085, 2.891], [2.277, 6.433, 10.587], [0.219, 12.732, 10.913], [0.732, 5.479, 0.398], [3.786, 11.178, 0.408], [8.274, 7.241, 6.25], [5.092, 7.914, 2.302], [5.996, 8.233, 8.336], [8.949, 9.2, 6.809], [8.533, 4.683, 11.964], [7.787, 8.051, 3.875], [7.087, 11.772, 3.507], [10.351, 6.652, 7.388], [9.537, 5.919, 3.345], [10.071, 2.523, 12.142], [3.385, 12.239, 5.923], [11.806, 8.134, 2.497], [7.408, 5.149, 4.751], [6.518, 2.591, 7.687], [6.809, 1.048, 3.616], [8.314, 10.342, 4.988], [12.496, 8.891, 8.703], [12.078, 4.743, 6.454], [4.653, 5.575, 11.641], [11.825, 2.696, 6.884], [5.325, 11.26, 4.922], [11.682, 0.789, 12.646], [9.51, 0.282, 12.571], [10.453, 5.211, 9.466], [5.132, 6.509, 4.987], [4.594, 7.498, 12.291], [7.805, 12.135, 9.305], [8.488, 11.569, 11.201], [9.481, 4.454, 1.283], [11.096, 9.436, 4.186], [5.53, 10.009, 2.849], [12.635, 11.423, 0.854], [6.679, 3.678, 0.792], [7.317, 7.782, 12.626], [1.856, 3.54, 5.493], [0.066, 10.366, 4.244], [4.554, 3.225, 11.438], [8.063, 9.865, 2.288], [11.552, 4.278, 2.172], [7.71, 6.912, 8.988], [9.949, 8.391, 2.895], [12.04, 3.791, 9.75], [1.323, 3.144, 8.1], [7.077, 2.579, 11.8], [9.849, 3.19, 9.729], [3.225, 8.928, 0.883], [1.141, 5.152, 7.427], [4.711, 6.074, 0.89], [3.927, 6.504, 6.468], [5.918, 10.988, 1.557], [5.874, 8.898, 4.955], [11.385, 11.652, 11.684], [3.083, 4.665, 8.772], [10.468, 8.235, 6.087]], "Si": [[8.504, 8.491, 2.637], [7.51, 12.832, 6.581], [10.039, 5.202, 4.553], [10.685, 6.595, 9.954], [4.654, 8.437, 11.146], [3.209, 1.506, 9.88], [2.78, 3.259, 8.416], [11.493, 2.263, 12.522], [9.282, 1.081, 7.676], [3.313, 9.523, 6.912], [11.571, 2.809, 1.902], [9.658, 1.753, 2.749], [2.713, 10.172, 0.214], [1.148, 6.633, 7.434], [1.294, 7.504, 10.919], [11.415, 10.267, 11.131], [3.851, 2.325, 6.546], [5.582, 6.535, 1.991], [10.184, 9.118, 12.772], [2.448, 0.488, 6.231], [5.27, 11.3, 9.516], [2.576, 9.454, 10.882], [2.965, 10.787, 8.937], [7.308, 3.866, 5.552], [9.22, 6.137, 6.571], [5.406, 0.742, 9.655], [5.776, 1.324, 7.413], [11.632, 12.768, 5.359], [12.017, 10.886, 6.813], [12.747, 2.818, 10.621], [5.144, 3.388, 4.942], [3.922, 0.535, 2.374], [12.691, 7.473, 9.13], [6.179, 10.185, 11.416], [5.102, 7.323, 9.12], [7.686, 6.968, 1.075], [0.791, 10.533, 1.44], [3.414, 3.985, 1.258], [3.776, 4.412, 11.893], [12.786, 0.655, 9.695], [1.182, 3.989, 4.232], [10.783, 1.892, 6.183], [11.603, 8.986, 5.503], [5.09, 9.95, 4.257], [5.569, 1.819, 3.346], [12.265, 5.242, 5.058], [8.124, 11.761, 4.563], [2.313, 1.918, 1.381], [10.498, 0.055, 9.351], [8.598, 2.838, 8.988], [7.347, 1.7, 10.633], [0.633, 2.092, 2.962], [9.182, 5.423, 0.199], [8.873, 9.645, 8.219], [7.842, 4.615, 7.679], [0.356, 7.315, 5.329], [6.2, 5.258, 9.22], [1.265, 11.05, 3.663], [2.864, 0.923, 12.149], [8.723, 7.795, 9.611], [2.832, 9.54, 4.541], [0.259, 8.292, 1.858], [9.005, 0.089, 11.193], [2.68, 5.423, 3.103], [1.809, 7.628, 3.518], [0.85, 0.312, 4.492], [8.196, 8.937, 11.554], [0.209, 6.836, 0.025], [4.974, 0.731, 0.294], [9.335, 2.997, 4.691], [6.339, 11.695, 0.329], [3.349, 7.31, 7.586], [1.912, 0.026, 8.539], [10.12, 12.485, 3.589], [7.21, 11.24, 8.256], [4.828, 5.477, 3.96], [5.53, 2.856, 1.286], [10.84, 10.727, 8.86], [10.842, 6.87, 12.258]]}}, "run_times": ["melt and quenches on learned NEPs in LAMMPS, and an anneal on PET-MAD-S 1.6, 6 runs (149 atoms): 4,325 to 11,010 s each on 4 vCPUs (AMD EPYC, Intel Xeon).", "r²SCAN+rVV10 relaxation in VASP, 6 runs (149 atoms): 244 to 757 s each on 16 vCPUs (AMD EPYC, Intel Xeon).", "r²SCAN response to a field in VASP, 4 runs (149 atoms): 1,139 to 1,636 s each on 16 vCPUs (AMD EPYC).", "r²SCAN+rVV10 force constants in VASP, 4 runs (149 atoms): 489 to 907 s each on 16 vCPUs (AMD EPYC).", "r²SCAN+rVV10 elastic constants in VASP, 6 runs (149 atoms): 583 to 928 s each on 16 vCPUs (AMD EPYC, Intel Xeon).", "HSE06 levels in VASP, 4 runs (149 atoms): 64 to 101 s each on 16 vCPUs (AMD EPYC, Intel Xeon).", "r²SCAN optical spectrum in VASP, 4 runs (149 atoms): 318 to 424 s each on 16 vCPUs (AMD EPYC, Intel Xeon)."]}